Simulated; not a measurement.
{"formula": "Fe(SO4)F", "space_group": "P-1", "property": "relaxed structure and formation energy", "method": {"name": "r²SCAN+U (U = 2.5 eV on Fe)", "program": "dft", "known_error": "On oxides and halides with a U in our tests, it missed measured formation enthalpies by 0.03 eV per atom and volumes by 1% on average. Its competing phases and elements may have used any of our builds. Put on one zero, their energies agreed within 0.13 meV per atom in nine of ten, but about one magnetic run in fifty ended in another state."}, "notes": ["The hull is built from a list of measured and predicted phases of these elements, in the same method. Most of those were relaxed by a learned potential and then loosely by DFT, which in a few left the potential's cell as it was.", "The energies of the metals with a U, and of O₂, F₂ and Cl₂, each have a shift that is fitted to measured formation enthalpies.", "In our tests on fluorides of Cr and Co, the method favoured the metal's higher valence by about 0.2 eV per metal atom, which bears on the energy above the hull.", "A label such as Fe1 counts that element's sites, in the structure's order.", "Its gap is called direct or indirect in the zone of the magnetic cell, which is twice as large as the crystal's primitive cell and folds its bands.", "In our tests on oxides, the gap in r²SCAN with a U missed measured ones by 0.5 eV on average, and was about as often too wide as too narrow.", "r²SCAN+U can choose the wrong magnetic order, or give one to a crystal that really has none."], "values": {"formation_energy_eV_per_atom": -1.806, "energy_above_hull_meV_per_atom": 0, "band_gap_eV": 2.66, "gap_is_direct": false, "least_direct_gap_eV": 2.67, "density_g_per_cm3": 3.33, "volume_Å3_per_atom": 12.17, "magnetic_order": "antiferromagnetic", "kind_of_order_is_decided_in_this_method": true, "net_moment_μB_per_formula_unit": 0.0, "dimensions_of_bonding": 3, "is_polar": false, "nearest_neighbours_Å": {"S–O": 1.47, "Fe–F": 1.93}, "neighbours": {"Fe1 and Fe2": "2 F at 1.93 to 1.94 Å and 4 O at 1.99 to 2.01 Å [FeF₂O₄ octahedron]", "S": "4 O (2 at 1.47 and 2 at 1.48 Å)", "O1, O2, O3 and O4": "1 S at 1.47 to 1.48 Å and 1 Fe at 1.99 to 2.01 Å (S–O–Fe 132 to 148°)", "F": "2 Fe at 1.93 and 1.94 Å (140° apart)"}, "shortest_distances_of_other_pairs_Å": {"Fe–Fe": 3.64}, "lowest_mixture_of_other_formulas": [{"formula": "Fe2(SO4)3", "space_group": "R-3", "share_of_atoms": 0.809, "formation_energy_eV_per_atom": -1.604, "structure_is_from": "the Materials Project"}, {"formula": "FeF3", "space_group": "R-3c", "share_of_atoms": 0.191, "formation_energy_eV_per_atom": -2.638, "structure_is_from": "the Materials Project"}], "energy_above_that_mixture_meV_per_atom": -5}, "structure": {"cell": {"a": 5.185, "b": 5.148, "c": 7.374, "alpha": 68.37, "beta": 68.73, "gamma": 84.44}, "sites": [["Fe", "1a", 0, 0, 0], ["Fe", "1g", 0, 0.5, 0.5], ["S", "2i", 0.3624, 0.0719, 0.262], ["O", "2i", 0.2429, 0.2086, 0.4162], ["O", "2i", 0.2249, 0.1639, 0.1059], ["O", "2i", 0.3409, 0.8458, 0.8421], ["O", "2i", 0.3305, 0.7651, 0.3705], ["F", "2i", 0.0597, 0.3465, 0.7634]], "relaxed_in": "r²SCAN+U (U = 2.5 eV on Fe)", "before_relaxation": {"source": "a calculated one from the Materials Project", "space_group": "P-1", "cell": {"a": 5.159, "b": 5.199, "c": 7.399, "alpha": 69.84, "beta": 69.68, "gamma": 88.35}, "sites": [["Fe", "1a", 0, 0, 0], ["Fe", "1g", 0, 0.5, 0.5], ["S", "2i", 0.3814, 0.0896, 0.256], ["O", "2i", 0.2583, 0.2433, 0.3942], ["O", "2i", 0.2687, 0.1641, 0.0863], ["O", "2i", 0.3136, 0.8361, 0.8327], ["O", "2i", 0.325, 0.7884, 0.3769], ["F", "2i", 0.0679, 0.3423, 0.7605]]}}, "notes_on_the_results": {"notes": ["DFT reaches this structure both by itself and after a learned potential has taken the relaxation's first steps. No distortion of lower symmetry was looked for, except any that an order of spins or orbitals brings, so the crystal may be unstable against one.", "Through its 4 O and 2 F, each Fe shares corners with 2 Fe (Fe–F–Fe 140°) and 4 S. Through its 4 O, S shares corners with 4 Fe.", "The formation energy is relative to Fe's fitted energy, orthorhombic S₈, O₂'s fitted energy and F₂'s fitted energy.", "Another structure of this formula, one from the Materials Project in space group C2/c, is level with the crystal, and its volume is about 2% smaller.", "Occupations of the d shells' natural orbitals, out of 1 for each spin, with U = 2.5 eV on Fe: Fe1, majority 0.99 × 5 and minority 0.22, 0.21, 0.10, 0.08, 0.07; Fe2, majority 0.99 × 5 and minority 0.22, 0.20, 0.10, 0.08 × 2."]}, "run_times": {"relaxation_and_ground_state": ["The learned potential PET-OMat, first guess at the structure, which DFT may not use (14 atoms): 14 s on 4 vCPUs (AMD EPYC).", "r²SCAN+U single point, 2 runs (14 atoms): 11 s (72 k-points, light settings) and 15 s (60 k-points, spin-polarised) on 4 vCPUs (AMD EPYC).", "r²SCAN+U single point, 23 runs (spin-polarised): from 6 s (14 atoms, 72 k-points, light settings) to 17 s (28 atoms, 120 k-points) on 16 vCPUs, summing to 3.6 min.", "r²SCAN+U relaxation, 4 runs (spin-polarised): from 12 s (14 atoms, 72 k-points, 5 steps) to 25 s (14 atoms, 60 k-points, 11 steps) on 16 vCPUs (AMD EPYC), summing to 69 s.", "r²SCAN+U single point with band energies, 2 runs (28 atoms, 120 k-points, spin-polarised): 43 s (bands at 140 k-points) and 50 s (bands at 59 k-points) on 16 vCPUs (AMD EPYC).", "Together these used 1.7 vCPU-hours."]}}